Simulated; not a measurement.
{"formula": "Sr2LaBiO6", "space_group": "R-3", "property": "Seebeck coefficient against doping and temperature", "of": {"carriers": "holes"}, "method": {"name": "Boltzmann equation at a constant relaxation time, on r²SCAN's bands with spin–orbit coupling", "program": "The DFT code and BoltzTraP2 26.3.1", "known_error": "In our only tests with gaps over 1 eV in r²SCAN, on three oxides and TiCoSb, whose gaps reach 2.2 eV, it fell short of all 14 measured coefficients, typically by a third."}, "notes": ["BoltzTraP2 interpolated the bands from 247 k-points that symmetry leaves distinct, and misses further points near the edges by about 2 meV.", "Each mass is that of one parabolic band with as many holes and the same conductivity or Seebeck coefficient.", "The values without an axis are for grains of all orientations side by side.", "While one sign of carrier conducts, the coefficient depends on how the relaxation time changes with energy, and not on its length. The second set of values has scattering in proportion to the density of states, which in doped crystals missed measurements by more, nearly always falling short, and sometimes had the wrong sign.", "Doping only moves the Fermi level in the static crystal's bands, which is crude at 10²¹ per cm³. Phonon drag and polarons are left out, and whether the crystal can be so doped or so heated isn't calculated.", "The remaining notes are on the crystal's structure and ground state.", "The gap in r²SCAN is typically 20 to 30% too narrow, by our tests."], "caution": "Some of these results are doubtful; see the notes after them.", "values": {"net_doping_per_cm3": [1e+18, 1e+19, 1e+20, 1e+21], "seebeck_coefficient_microvolt_per_K": {"300 K": [736, 538, 345, 176], "600 K": [837, 639, 441, 248], "900 K": [881, 683, 485, 288]}, "seebeck_coefficient_with_scattering_by_density_of_states_microvolt_per_K": {"300 K": [623, 425, 232, 77], "600 K": [758, 560, 363, 180], "900 K": [828, 630, 432, 241]}, "seebeck_coefficient_by_axis_microvolt_per_K": {"a": {"300 K": [735, 537, 343, 175], "600 K": [837, 639, 441, 248], "900 K": [881, 682, 484, 288]}, "c": {"300 K": [740, 542, 348, 176], "600 K": [836, 638, 440, 246], "900 K": [882, 684, 485, 289]}}, "conductivity_over_relaxation_time_1e18_per_ohm_m_s": {"300 K": [0.0094, 0.094, 0.91, 7.7], "600 K": [0.006, 0.06, 0.6, 5.6], "900 K": [0.0047, 0.047, 0.47, 4.5]}, "conductivity_over_relaxation_time_by_axis_1e18_per_ohm_m_s": {"a": {"300 K": [0.01, 0.099, 0.97, 8.1], "600 K": [0.0064, 0.063, 0.63, 5.9], "900 K": [0.005, 0.049, 0.49, 4.8]}, "c": {"300 K": [0.0082, 0.082, 0.8, 6.9], "600 K": [0.0053, 0.053, 0.53, 5.0], "900 K": [0.0041, 0.041, 0.41, 4.0]}}, "fermi_level_below_the_valence_band_top_eV": {"300 K": [-0.15, -0.09, -0.03, 0.04], "600 K": [-0.38, -0.26, -0.14, -0.02], "900 K": [-0.63, -0.45, -0.27, -0.09]}, "conductivity_mass_in_electron_masses": {"300 K": [3.0, 3.0, 3.1, 3.6], "600 K": [4.7, 4.7, 4.7, 5.0], "900 K": [6.0, 6.0, 6.0, 6.3]}, "seebeck_mass_in_electron_masses": {"300 K": [6.6, 6.6, 6.7, 7.7], "600 K": [7.2, 7.2, 7.2, 7.2], "900 K": [6.7, 6.7, 6.7, 6.6]}, "highest_power_factor_over_relaxation_time_1e10_W_per_m_K2_s": {"300 K": 24, "600 K": 34, "900 K": 37}, "doping_at_that_power_factor_per_cm3": {"300 K": 1e+21, "600 K": 1e+21, "900 K": 1e+21}, "seebeck_coefficient_at_that_power_factor_microvolt_per_K": {"300 K": 176, "600 K": 248, "900 K": 288}, "gap_of_these_bands_eV": 2.84}, "structure": {"cell": {"a": 6.171, "c": 14.701}, "sites": [["Sr", "6c", 0, 0, 0.2668], ["La", "3a", 0, 0, 0], ["Bi", "3b", 0, 0, 0.5], ["O", "18f", 0.0339, 0.4204, 0.251]], "relaxed_in": "r²SCAN", "starting_structure": "a calculated one from the Open Quantum Materials Database"}, "ground_state": {"method": "r²SCAN", "program": "dft", "energy_above_hull_meV_per_atom": 20, "magnetic_order": "none"}, "notes_on_the_results": {"notes": ["The bands have a gap of 2.84 eV, against a gap of 2.83 eV without spin–orbit coupling. r²SCAN puts empty f bands too low and filled ones too high, so these results would be unreliable if the narrow f bands of La lay near a band edge, which this calculation doesn't tell.", "Within 0.3 eV of their top, the valence bands have maxima at the zone-boundary point k = (0.5, 0, 0.5) (3 valleys), at the zone-boundary point k = (0, 0, 1.5) (one valley, 0.02 eV lower), at the zone-boundary point k = (0.5, 0, 0.5) (3 valleys, 0.11 eV lower), at the zone-boundary point k = (0, 0, 1.5) (one valley, 0.15 eV lower) and further off at other points. Here k is in the reciprocal axes of the conventional cell. Valleys with a barrier of under 15 meV between them count as one.", "The highest power factor is sought among the dopings of 10¹⁷ to 10²¹ per cm³ that give the coefficient the carriers' own sign, and leave the Fermi level within 0.5 eV of the gap. At 300, 600 and 900 K it is still rising at one of those limits.", "The remaining notes are on the crystal's structure and ground state.", "The crystal lies 20 meV per atom above another structure of this formula, one from the Materials Project in space group P2_1/c."]}, "run_times": {"this_property": ["r²SCAN+SOC single point with band energies, 3 runs (10 atoms, 4×4×4 k-mesh): from 7 s (bands at 54 k-points) to 32 s (bands at 193 k-points) on 16 vCPUs, summing to 51 s.", "BoltzTraP2, band interpolation and Boltzmann transport (10 atoms, 11 bands, 247 irreducible k-points): 5 s on 4 vCPUs (Intel Xeon).", "BoltzTraP2, band interpolation and search for valleys (10 atoms, 11 bands, 247 irreducible k-points): 2 s on 4 vCPUs (Intel Xeon).", "Together these used 14 vCPU-minutes."]}}